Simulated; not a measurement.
{"formula": "CrPO4", "space_group": "Cmcm", "property": "orbital make-up of the electronic states", "method": {"name": "r²SCAN+U (U = 1 eV on Cr), with Löwdin's projections of the states", "program": "our DFT code", "known_error": "In our tests on eleven compounds of Cr to Ni, VASP's U, which acts on other orbitals than our DFT code's, gave the d states 1 to 9 points more of the valence edge, in one made the lowest empty state another band's, and moved the d states' centre up by up to 0.4 eV and the anion's p down by up to 0.6 in the five where those were compared, while another choice of orbitals often changes a share by 10 to 60% of itself."}, "notes": ["Our DFT code projects the states on free atoms' orbitals, made orthogonal by Löwdin's method, and our own script averages over energy, so counts and shares are approximate.", "A shell's centre is the mean energy of the middle 80% of its filled states, over all its element's atoms, and its marks are the means around their 10% and 90% points. Its count includes its share of the bonds, so a formally empty shell has one too.", "What a shell has below the lowest energy that is counted, as in the 2s bands of N, O and F, is left out, so its count can be short.", "Energies are from the valence-band top, and states are counted down to −12 eV. A shell may have gaps between its marks, so its centre is a mean and needn't be a level. Weight in a distant band can pull a mark far out, and the centre too.", "The U lowers the filled states of the shell that it acts on and raises the empty ones, so these figures depend on its size.", "The shares of the highest filled and the lowest empty state are means over any states that are degenerate with them. Those within 0.3 eV can differ, since a flatter band nearby can outweigh that state.", "The rest of the states lies in shells that aren't named, such as most elements' outer s, or in no orbital, as between the atoms. Most metals' empty p shells aren't projected on, so their neighbours' counts and shares take in part of that weight.", "The remaining notes are on the crystal's structure and ground state.", "In our tests on oxides, the gap in r²SCAN with a U missed measured ones by 0.5 eV on average, and was about as often too wide as too narrow.", "r²SCAN+U can choose the wrong magnetic order, or give one to a crystal that really has none."], "values": {"filled_shells": {"Cr 3d": {"electrons_per_atom": 4.0, "centre_eV": -2.52, "lower_mark_eV": -6.0, "upper_mark_eV": -0.4}, "P 3p": {"electrons_per_atom": 1.0, "centre_eV": -5.97, "lower_mark_eV": -7.3, "upper_mark_eV": -2.8}, "O 2p": {"electrons_per_atom": 5.0, "centre_eV": -3.79, "lower_mark_eV": -7.3, "upper_mark_eV": -1.1}}, "shares_within_0.3_eV_of_the_valence_band_top_percent": {"O 2p": 60, "Cr 3d": 36, "P 3p": 1, "the rest": 3}, "shares_within_0.3_eV_of_the_conduction_band_bottom_percent": {"Cr 3d": 72, "O 2p": 16, "P 3p": 2, "the rest": 10}, "shares_of_the_highest_filled_state_percent": {"O 2p": 56, "Cr 3d": 41, "P 3p": 1, "the rest": 2}, "shares_of_the_lowest_empty_state_percent": {"Cr 3d": 73, "O 2p": 12, "P 3p": 3, "the rest": 12}}, "structure": {"cell": {"a": 5.174, "b": 7.778, "c": 6.166}, "sites": [["Cr", "4a", 0, 0, 0], ["P", "4c", 0, 0.3498, 0.25], ["O", "8f", 0, 0.2462, 0.0437], ["O", "8g", 0.2462, 0.4699, 0.25]], "relaxed_in": "r²SCAN+U (U = 1 eV on Cr)", "starting_structure": "a calculated one from the Materials Project"}, "ground_state": {"method": "r²SCAN+U", "program": "our DFT code", "energy_above_hull_meV_per_atom": 0, "magnetic_order": "antiferromagnetic"}, "run_times": {"this_property": ["Our DFT code, r²SCAN+U single point with density of states (24 atoms, 72 k-points, 756-point k-mesh for the density of states, spin-polarised): 40 s on 16 vCPUs (AMD EPYC)."]}}